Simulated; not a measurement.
{"formula": "SiC", "space_group": "P3m1", "property": "electric field gradients and quadrupole couplings", "method": {"name": "r²SCAN", "program": "our DFT code", "known_error": "In our tests on 74 crystals, 83 quadrupole couplings of various elements lay typically 10% from the measured ones, and within 25% four times in five, though small ones can be far off."}, "notes": ["The gradients are for atoms at rest. Vzz is the tensor's principal value of largest size. A site's number counts its element's sites in the structure's order.", "The remaining notes are on the crystal's structure and ground state.", "The gap in r²SCAN is typically 20 to 30% too narrow, by our tests."], "caution": "The crystal's structure or ground state is in some doubt; see the notes after the results.", "structure": {"cell": {"a": 3.078, "c": 45.335}, "sites": [["Si", "1a", 0, 0, 0], ["Si", "1a", 0, 0, 0.1111], ["Si", "1a", 0, 0, 0.2223], ["Si", "1a", 0, 0, 0.3334], ["Si", "1a", 0, 0, 0.4445], ["Si", "1a", 0, 0, 0.5556], ["Si", "1a", 0, 0, 0.6668], ["Si", "1a", 0, 0, 0.7779], ["Si", "1b", "1/3", "2/3", 0.0556], ["Si", "1b", "1/3", "2/3", 0.2778], ["Si", "1b", "1/3", "2/3", 0.5001], ["Si", "1b", "1/3", "2/3", 0.7224], ["Si", "1b", "1/3", "2/3", 0.889], ["Si", "1c", "2/3", "1/3", 0.1667], ["Si", "1c", "2/3", "1/3", 0.389], ["Si", "1c", "2/3", "1/3", 0.6112], ["Si", "1c", "2/3", "1/3", 0.8334], ["Si", "1c", "2/3", "1/3", 0.9445], ["C", "1a", 0, 0, 0.0417], ["C", "1a", 0, 0, 0.1528], ["C", "1a", 0, 0, 0.2639], ["C", "1a", 0, 0, 0.375], ["C", "1a", 0, 0, 0.4862], ["C", "1a", 0, 0, 0.5973], ["C", "1a", 0, 0, 0.7084], ["C", "1a", 0, 0, 0.8196], ["C", "1b", "1/3", "2/3", 0.0974], ["C", "1b", "1/3", "2/3", 0.3196], ["C", "1b", "1/3", "2/3", 0.5419], ["C", "1b", "1/3", "2/3", 0.7641], ["C", "1b", "1/3", "2/3", 0.9308], ["C", "1c", "2/3", "1/3", 0.2085], ["C", "1c", "2/3", "1/3", 0.4308], ["C", "1c", "2/3", "1/3", 0.653], ["C", "1c", "2/3", "1/3", 0.8751], ["C", "1c", "2/3", "1/3", 0.9862]], "relaxed_in": "r²SCAN", "starting_structure": "a calculated one from the Materials Project"}, "values": {"sites": {"Si1": {"Vzz_1e21_V_per_m2": 0.24, "asymmetry": 0.0}, "Si2": {"Vzz_1e21_V_per_m2": 0.35, "asymmetry": 0.0}, "Si3": {"Vzz_1e21_V_per_m2": 0.35, "asymmetry": 0.0}, "Si4": {"Vzz_1e21_V_per_m2": 0.35, "asymmetry": 0.0}, "Si5": {"Vzz_1e21_V_per_m2": 0.35, "asymmetry": 0.0}, "Si6": {"Vzz_1e21_V_per_m2": 0.35, "asymmetry": 0.0}, "Si7": {"Vzz_1e21_V_per_m2": 0.35, "asymmetry": 0.0}, "Si8": {"Vzz_1e21_V_per_m2": 0.31, "asymmetry": 0.0}, "Si9": {"Vzz_1e21_V_per_m2": -0.008, "asymmetry": 0.0}, "Si10": {"Vzz_1e21_V_per_m2": -0.014, "asymmetry": 0.0}, "Si11": {"Vzz_1e21_V_per_m2": -0.015, "asymmetry": 0.0}, "Si12": {"Vzz_1e21_V_per_m2": -0.019, "asymmetry": 0.0}, "Si13": {"Vzz_1e21_V_per_m2": -0.013, "asymmetry": 0.0}, "Si14": {"Vzz_1e21_V_per_m2": -0.014, "asymmetry": 0.0}, "Si15": {"Vzz_1e21_V_per_m2": -0.015, "asymmetry": 0.0}, "Si16": {"Vzz_1e21_V_per_m2": -0.015, "asymmetry": 0.0}, "Si17": {"Vzz_1e21_V_per_m2": 0.24, "asymmetry": 0.0}, "Si18": {"Vzz_1e21_V_per_m2": 0.32, "asymmetry": 0.0}, "C1": {"Vzz_1e21_V_per_m2": 0.041, "asymmetry": 0.0, "Vzz_axis": "along c (towards a neighbouring Si)"}, "C2": {"Vzz_1e21_V_per_m2": 0.046, "asymmetry": 0.0, "Vzz_axis": "along c (towards a neighbouring Si)"}, "C3": {"Vzz_1e21_V_per_m2": 0.045, "asymmetry": 0.0, "Vzz_axis": "along c (towards a neighbouring Si)"}, "C4": {"Vzz_1e21_V_per_m2": 0.045, "asymmetry": 0.0, "Vzz_axis": "along c (towards a neighbouring Si)"}, "C5": {"Vzz_1e21_V_per_m2": 0.045, "asymmetry": 0.0, "Vzz_axis": "along c (towards a neighbouring Si)"}, "C6": {"Vzz_1e21_V_per_m2": 0.045, "asymmetry": 0.0, "Vzz_axis": "along c (towards a neighbouring Si)"}, "C7": {"Vzz_1e21_V_per_m2": 0.046, "asymmetry": 0.0, "Vzz_axis": "along c (towards a neighbouring Si)"}, "C8": {"Vzz_1e21_V_per_m2": 0.012, "asymmetry": 0.0, "Vzz_axis": "along c (towards a neighbouring Si)"}, "C9": {"Vzz_1e21_V_per_m2": 0.2, "asymmetry": 0.0, "Vzz_axis": "along c (towards a neighbouring Si)"}, "C10": {"Vzz_1e21_V_per_m2": 0.2, "asymmetry": 0.0, "Vzz_axis": "along c (towards a neighbouring Si)"}, "C11": {"Vzz_1e21_V_per_m2": 0.2, "asymmetry": 0.0, "Vzz_axis": "along c (towards a neighbouring Si)"}, "C12": {"Vzz_1e21_V_per_m2": 0.199, "asymmetry": 0.0, "Vzz_axis": "along c (towards a neighbouring Si)"}, "C13": {"Vzz_1e21_V_per_m2": 0.199, "asymmetry": 0.0, "Vzz_axis": "along c (towards a neighbouring Si)"}, "C14": {"Vzz_1e21_V_per_m2": 0.2, "asymmetry": 0.0, "Vzz_axis": "along c (towards a neighbouring Si)"}, "C15": {"Vzz_1e21_V_per_m2": 0.2, "asymmetry": 0.0, "Vzz_axis": "along c (towards a neighbouring Si)"}, "C16": {"Vzz_1e21_V_per_m2": 0.2, "asymmetry": 0.0, "Vzz_axis": "along c (towards a neighbouring Si)"}, "C17": {"Vzz_1e21_V_per_m2": 0.042, "asymmetry": 0.0, "Vzz_axis": "along c (towards a neighbouring Si)"}, "C18": {"Vzz_1e21_V_per_m2": 0.013, "asymmetry": 0.0, "Vzz_axis": "along c (towards a neighbouring Si)"}}}, "ground_state": {"method": "r²SCAN", "program": "our DFT code", "energy_above_hull_meV_per_atom": 0, "magnetic_order": "none"}, "notes_on_the_results": {"notes": ["By Löwdin's projections, C10's p orbital along the axis of Vzz holds 1.27 electrons, and the two across it 1.29 each on average; C11's p orbital along the axis of Vzz holds 1.27 electrons, and the two across it 1.29 each on average; C15's p orbital along the axis of Vzz holds 1.27 electrons, and the two across it 1.29 each on average. These counts move charge from anions to cations, so they compare only between sites with like neighbours, and to about 0.03 electron. In our tests an imbalance of under 0.2 electron followed the gradient poorly.", "The remaining notes are on the crystal's structure and ground state.", "Another structure of this formula is level with the crystal within the error of its estimate. The estimate rests on a stored DFT result in VASP's r²SCAN, shifted by a fit to the scale of our DFT code's r²SCAN. Only the shift depends on a structure that a learned potential relaxed."]}, "run_times": {"this_property": ["Our DFT code, r²SCAN single point with electric field gradients (36 atoms, 144 k-points): 8 s on 16 vCPUs (AMD EPYC).", "Our DFT code, r²SCAN single point (36 atoms, 144 k-points): 8 s on 16 vCPUs (AMD EPYC).", "Together these used 4.3 vCPU-minutes."]}}